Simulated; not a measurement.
{"material": "amorphous Hf₈₂Zr₁₀La₈ oxide", "nominal_atomic_percent": {"Hf": 27.7, "La": 2.7, "O": 66.22, "Zr": 3.38}, "how_its_cells_were_made": "The learned potential PET-MAD-S 1.6 cooled 6 melts of about 100 atoms (starting temperature 4300 to 4500 K) at 94 to 99 K/ps, with its pressure corrected to DFT's, to 45% of their starting temperature, and then to 300 K in a few ps. VASP, in r²SCAN+rVV10 without spin, then relaxed each glass's atoms and volume at 0 K. Springs kept the hot anions from pairing. So fast a quench leaves more disorder than a real glass has, and the composition may really crystallise or unmix.", "cell": "Number 2 of 6. One cell's values scatter about the glass's.", "atoms_in_the_cell": {"Hf": 28, "La": 4, "O": 68, "Zr": 3}, "structure": {"method": "A learned potential's quench, last relaxed in r²SCAN+rVV10 by our DFT code.", "cubic_cell_side_angstrom": 10.92, "positions_angstrom": {"Hf": [[3.66, 3.17, 6.04], [1.62, 7.67, 9.17], [0.43, 5.47, 4.59], [0.86, 2.09, 6.54], [7.48, 8.9, 0.83], [1.08, 0.31, 9.31], [6.7, 4.92, 6.84], [6.06, 8.28, 5.72], [6.49, 3.59, 3.4], [3.25, 9.32, 0.48], [9.12, 6.3, 10.56], [8.54, 10.44, 5.34], [5.56, 6.7, 1.99], [0.4, 8.98, 6.44], [3.09, 5.66, 0.45], [0.83, 7.34, 1.9], [5.89, 0.95, 10.28], [9.03, 3.15, 5.37], [8.98, 9.41, 8.95], [10.63, 10.13, 0.99], [5.7, 7.38, 9.57], [3.18, 8.35, 3.82], [6.52, 0.98, 7.33], [8.07, 0.98, 2.15], [10.08, 3.33, 1.65], [2.97, 1.79, 0.57], [1.19, 3.84, 9.33], [10.06, 5.7, 7.54]], "La": [[3.55, 10.09, 7.16], [4.84, 0.64, 3.76], [8.92, 2.45, 9.38], [1.11, 0.33, 3.7]], "O": [[1.97, 9.38, 5.08], [5.35, 7.92, 7.56], [4.96, 7.35, 3.86], [4.26, 0.21, 0.38], [10.21, 6.85, 3.15], [6.44, 5.6, 8.76], [1.55, 0.25, 0.6], [9.32, 9.65, 7.07], [5.11, 0.2, 8.66], [3.1, 4.65, 9.56], [1.11, 6.15, 0.17], [4.9, 1.46, 6.21], [2.45, 3.79, 0.98], [10.52, 1.8, 5.0], [0.15, 8.97, 8.64], [9.9, 4.73, 9.38], [7.13, 8.84, 9.64], [8.31, 1.43, 6.41], [8.84, 9.98, 1.93], [4.56, 3.26, 4.14], [8.38, 2.45, 0.69], [6.88, 10.86, 0.78], [2.26, 1.94, 9.62], [4.55, 9.47, 5.05], [4.84, 4.22, 7.28], [9.44, 5.15, 1.19], [8.52, 4.25, 7.23], [3.52, 7.51, 9.96], [10.4, 9.99, 4.87], [2.16, 8.18, 7.33], [7.97, 8.5, 4.9], [6.14, 2.0, 2.31], [10.85, 4.08, 6.22], [2.22, 3.3, 7.45], [5.09, 5.68, 10.91], [9.48, 8.33, 0.13], [6.46, 2.62, 8.8], [0.13, 3.01, 10.91], [6.92, 5.42, 2.82], [6.91, 3.5, 5.36], [2.63, 9.9, 9.42], [7.73, 0.38, 9.0], [0.59, 4.08, 3.03], [7.31, 0.29, 3.91], [2.43, 1.61, 5.34], [7.19, 7.88, 2.51], [1.21, 8.65, 0.2], [4.79, 2.64, 10.77], [2.89, 1.83, 2.63], [9.08, 7.14, 8.57], [2.34, 4.48, 4.97], [6.7, 10.11, 6.46], [10.78, 6.99, 6.05], [0.07, 2.17, 8.41], [10.26, 1.1, 2.08], [4.11, 5.19, 2.29], [0.62, 9.2, 2.52], [3.36, 9.9, 2.59], [9.23, 5.1, 4.65], [5.33, 8.41, 0.64], [6.9, 6.37, 5.58], [0.97, 5.83, 8.4], [10.1, 10.9, 10.04], [7.28, 6.77, 0.15], [1.77, 6.77, 3.67], [1.19, 0.1, 7.25], [8.49, 2.87, 3.33], [3.05, 7.49, 1.68]], "Zr": [[8.33, 6.77, 3.85], [5.06, 4.13, 9.41], [2.8, 3.84, 3.07]]}}, "density": {"method": "The volume that VASP's r²SCAN+rVV10 gave after the learned potential's quench.", "known_error": "It was 4% from the measured density (root mean square) in 45 oxide glasses and dense films.", "g_per_cm3": 8.82}, "thermal_conductivity": {"method": "Calculated by the harmonic theory of Allen and Feldman, in r²SCAN+rVV10 without spin, by our plane-wave PAW DFT code. That relaxed the cell's atoms again at its volume, to 0.003 eV/Å, and found its force constants by perturbation theory, at 500 eV and Γ. They were interpolated to 4×4×4 wavevectors, with the long-ranged forces of the Born charges. A mode's diffusivity sums its couplings to the others by the heat flux, and we gave that sum's delta function a Gaussian's standard deviation of 1.1 meV, which is four spacings of the lower half of the modes. The modes have Bose–Einstein statistics, and the structure is frozen at every temperature. Anharmonicity, the long free paths of sound waves, any electrons' heat and a film's interfaces are left out.", "known_error": "It usually reads low, and it failed its check on films. For about 55 bulk oxide glasses at room temperature, it gave a median 0.8 of the measured value, and 0.65 to 1.1 for eight in ten. About a quarter of those were measured as diffusivities, which we multiplied by our own heat capacities. For 19 oxide and nitride films the median was 0.8 too, but that range was 0.5 to 1.6, and it predicted the changes between one laboratory's films no better than assuming none. In–Zn and In–Ga–Zn oxides read 0.45 to 0.75, and no oxide of Hf or Zr could be checked. Other temperatures are nearly unchecked, and the cold values can be much lower still, as Si₃N₄'s was at 100 K.", "at_300_k_w_per_m_k": 0.852, "along_x_y_and_z_at_300_k_w_per_m_k": [0.896, 0.793, 0.868], "by_temperature_w_per_m_k": {"100 K": 0.419, "150 K": 0.58, "200 K": 0.702, "250 K": 0.79, "300 K": 0.852, "400 K": 0.93, "500 K": 0.973, "600 K": 0.999}}, "dielectric_response": {"method": "Perturbation theory in r²SCAN+rVV10 by our DFT code, on a shifted 2×2×2 mesh, with the ions' part from the harmonic modes at Γ. One soft mode can dominate that part in a cell.", "known_error": "These weren't themselves checked against measurements. In 356 oxide cells both constants were a median 2% above those of a method in VASP, whose static constant erred by about 25% against measured oxides. That one was 1.6 to 1.8 times too high for five of nine films with much La or Zr, and only 0.4 to 0.6 of the four highest measured constants, those of Nb₂O₅, SrTa₂O₆, LaLuO₃ and a bismuth borate.", "electronic_dielectric_constant": 4.44, "static_dielectric_constant": 20.4, "mean_born_charges_e": {"Hf": 4.95, "La": 4.34, "O": -2.52, "Zr": 5.1}}, "run_times": ["r²SCAN+rVV10 relaxation, perturbation theory with a field and Allen–Feldman sums in our DFT code (103 atoms): 864 s on 16 vCPUs (AMD EPYC)."]}